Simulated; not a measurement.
{"formula": "C26H22N4O6", "space_group": "P-1", "property": "orbital make-up of the electronic states", "method": {"name": "r²SCAN+rVV10, with Löwdin's projections of the states", "program": "our DFT code", "known_error": "In our tests on 61 crystals, our DFT code and VASP agreed within 0.05 eV on a centre and 1 point on a share nine times in ten, but another choice of orbitals often changes a share by 10 to 60% of itself, and typically moves a centre by 0.1 eV, or by 0.3 for an early metal's d and 0.7 for a metal's p."}, "notes": ["Our DFT code projects the states on free atoms' orbitals, made orthogonal by Löwdin's method, and our own script averages over energy, so counts and shares are approximate.", "A shell's centre is the mean energy of the middle 80% of its filled states, over all its element's atoms, and its marks are the means around their 10% and 90% points. Its count includes its share of the bonds, so a formally empty shell has one too.", "Energies are from the valence-band top, and states are counted down to −12 eV. A shell may have gaps between its marks, so its centre is a mean and needn't be a level. Weight in a distant band can pull a mark far out, and the centre too.", "The shares of the highest filled and the lowest empty state are means over any states that are degenerate with them. Those within 0.3 eV can differ, since a flatter band nearby can outweigh that state.", "The rest of the states lies in shells that aren't named, such as most elements' outer s, or in no orbital, as between the atoms."], "caution": "Some of these results are doubtful; see the notes after them.", "structure": {"cell": {"a": 7.188, "b": 7.774, "c": 9.765, "alpha": 76.4, "beta": 80.74, "gamma": 85.33}, "sites": [["C", "2i", 0.0014, 0.084, 0.3561], ["C", "2i", 0.1691, 0.9448, 0.5517], ["C", "2i", 0.1715, 0.0299, 0.4087], ["C", "2i", 0.1833, 0.5185, 0.24], ["C", "2i", 0.2299, 0.2791, 0.897], ["C", "2i", 0.2377, 0.2049, 0.7803], ["C", "2i", 0.239, 0.688, 0.2306], ["C", "2i", 0.2609, 0.5425, 0.9978], ["C", "2i", 0.2671, 0.4578, 0.8764], ["C", "2i", 0.284, 0.3104, 0.6446], ["C", "2i", 0.3114, 0.7862, 0.0973], ["C", "2i", 0.3172, 0.4867, 0.6331], ["C", "2i", 0.3242, 0.7127, 0.9796], ["H", "2i", 0.0814, 0.2571, 0.1794], ["H", "2i", 0.1258, 0.4355, 0.3417], ["H", "2i", 0.1958, 0.1986, 1.0033], ["H", "2i", 0.2064, 0.0672, 0.7952], ["H", "2i", 0.2247, 0.7426, 0.3243], ["H", "2i", 0.2929, 0.2578, 0.5502], ["H", "2i", 0.3223, 0.7743, 0.6727], ["H", "2i", 0.3507, 0.5762, 0.5297], ["H", "2i", 0.358, 0.9183, 0.0871], ["H", "2i", 0.3846, 0.7843, 0.8752], ["H", "2i", 0.4428, 0.0332, 0.369], ["O", "2i", 0.0049, 0.8447, 0.7844], ["O", "2i", 0.338, 0.8907, 0.5996], ["O", "2i", 0.3356, 0.0557, 0.3159], ["N", "2i", 0.1926, 0.4476, 0.1273], ["N", "2i", 0.3099, 0.5592, 0.7449]], "relaxed_in": "r²SCAN+rVV10", "starting_structure": "a measured one from the Crystallography Open Database"}, "values": {"filled_shells": {"C 2p": {"electrons_per_atom": 2.6, "centre_eV": -5.93, "lower_mark_eV": -10.0, "upper_mark_eV": -2.2}, "H 1s": {"electrons_per_atom": 0.6, "centre_eV": -7.17, "lower_mark_eV": -10.7, "upper_mark_eV": -4.3}, "O 2p": {"electrons_per_atom": 4.7, "centre_eV": -5.37, "lower_mark_eV": -9.9, "upper_mark_eV": -1.9}, "N 2p": {"electrons_per_atom": 3.4, "centre_eV": -4.88, "lower_mark_eV": -9.6, "upper_mark_eV": -2.3}}, "shares_within_0.3_eV_of_the_valence_band_top_percent": {"C 2p": 59, "O 2p": 37, "N 2p": 1, "H 1s": 1, "the rest": 2}, "shares_within_0.3_eV_of_the_conduction_band_bottom_percent": {"C 2p": 74, "N 2p": 22, "the rest": 4}, "shares_of_the_highest_filled_state_percent": {"C 2p": 58, "O 2p": 38, "N 2p": 2, "the rest": 2}, "shares_of_the_lowest_empty_state_percent": {"C 2p": 73, "N 2p": 23, "the rest": 4}}, "ground_state": {"method": "r²SCAN+rVV10", "program": "our DFT code", "energy_above_hull_meV_per_atom": 231, "magnetic_order": "none"}, "notes_on_the_results": {"notes": ["What a shell has below the lowest energy that is counted, as in the 2s bands of N, O and F, is left out, so its count can be short. That limit may run through a band here, so the marks and centres of H 1s may depend on it.", "The remaining notes are on the crystal's structure and ground state.", "Its volume ends 5% smaller than in the measured structure from which it began. The calculation leaves out thermal and zero-point expansion.", "In our tests on crystals of molecules, so narrow a gap in r²SCAN+rVV10 was typically 25 to 40% narrower than HSE06's, which may itself be too narrow."]}, "run_times": {"this_property": ["Our DFT code, r²SCAN+rVV10 single point with density of states (58 atoms, 48 k-points, 384-point k-mesh for the density of states): 2.7 min on 16 vCPUs (Intel Xeon)."]}}